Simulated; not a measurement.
{"formula": "CsAlP2Se4S3", "space_group": "C2", "property": "effective masses", "method": {"name": "r²SCAN+rVV10 without spin–orbit coupling or phonons, as the bare bands' conductivity masses, averaged over each edge's carriers at 300 K", "program": "The DFT code and BoltzTraP2 26.3.1", "known_error": "We have no test on bands as narrow as its holes', whose masses depend strongly on the functional, and whose real carriers often hop as small polarons, while in our tests the electrons' masses of 12 semiconductors were 8% off HSE06's."}, "notes": ["A carrier's mass is the harmonic mean over directions.", "The distance to the next band is the least at one k-point, among the states within 0.1 eV of the edge.", "Coordinates of k are in the reciprocal axes of the conventional cell.", "The remaining notes are on the crystal's structure and ground state.", "The gap in r²SCAN+rVV10 is typically 20 to 30% too narrow, by our tests."], "caution": "Some of these results are doubtful; see the notes after them.", "values": {"electron_mass_mₑ": 1.6, "electron_masses_by_direction_mₑ": {"at 3° from a": 0.89, "along b": 2.5, "at 3° from the normal to the ab plane": 2.7}, "electron_density_of_states_mass_mₑ": 4.1, "effective_density_of_conduction_states_at_300_K_per_cm3": 2.1e+20, "conduction_bottom_at": "Γ", "distance_to_the_next_conduction_band_eV": 0.23, "hole_mass_mₑ": 3.7, "hole_masses_by_direction_mₑ": {"along b": 2.4, "along [10−1]": 3.7, "at 13° from [101]": 8.0}, "hole_density_of_states_mass_mₑ": 4.4, "effective_density_of_valence_states_at_300_K_per_cm3": 2.3e+20, "valence_top_at": "Γ", "distance_to_the_next_valence_band_eV": 0.2}, "structure": {"cell": {"a": 8.774, "b": 9.972, "c": 6.819, "beta": 97.59}, "sites": [["Cs", "2a", 0, 0, 0], ["Al", "2b", 0, 0.5452, 0.5], ["P", "4c", 0.1984, 0.1932, 0.5709], ["Se", "4c", 0.1393, 0.3689, 0.735], ["Se", "4c", 0.1833, 0.7199, 0.6877], ["S", "2b", 0, 0.067, 0.5], ["S", "4c", 0.1645, 0.5687, 0.2471]], "relaxed_in": "r²SCAN+rVV10", "starting_structure": "a calculated one from the Open Quantum Materials Database"}, "ground_state": {"method": "r²SCAN+rVV10", "program": "dft", "energy_above_hull_meV_per_atom": 5, "magnetic_order": "none"}, "notes_on_the_results": {"notes": ["With spin–orbit coupling the conduction bottom is at a point near k = (0.08, 0, −0.21), so the electrons' masses may differ from these."]}, "run_times": {"this_property": ["r²SCAN+rVV10 single point with band energies, 5 runs (11 atoms, 36 k-points): from 9 s (bands at 56 k-points) to 40 s (bands at 259 k-points) on 16 vCPUs, summing to 1.8 min.", "r²SCAN+rVV10 single point with band energies, 2 runs (11 atoms, 36 k-points): 12 s (bands at 1 k-point) and 13 s (bands at 5 k-points) on 4 vCPUs (Intel Xeon).", "BoltzTraP2, band interpolation and Boltzmann transport (11 atoms, 6 bands, 582 irreducible k-points): 23 s on 4 vCPUs (Intel Xeon).", "Together these used 33 vCPU-minutes."]}}